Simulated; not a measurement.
{"material": "NiAl(110) on ThO₂(111) (fluorite structure)", "family": "metal films on oxides and halides", "design": {"metal": "NiAl(110)", "substrate": "ThO2(111)"}, "interface": "NiAl(110) on ThO₂(111) (fluorite structure)", "metal_structure": "caesium chloride", "model": "A clean film on a clean face, at 0 K. It is strained to a common cell with at least six of its atoms to a layer, and never to a smaller one or a multiple of that, even where the two lattices match, so it usually meets the face at many different sites. The work of adhesion is the work to part them, or twice the metal's surface energy if that is less. The contact angle follows from it by the Young–Dupré equation.", "method": "r²SCAN+rVV10 with PAW at 450 eV, in the DFT code. The learned potential PET-MAD searched for the face's reconstruction and the film's placing, and DFT relaxed the lowest that it found, with the ceramic's lower half held and the film's outer layers rigid. There is no dipole correction. Each material's crystal and surface energy, and an insulator's band edges, were calculated once beforehand, and aren't among this design's timed runs.", "check_against_measurements": {"summary": "The work of adhesion was compared with published wetting, mostly read at second hand (Harding 1970, Ogino 1973, Li 1992, Gladkikh 2015, and others). Nearly all is of liquid drops, whose works were divided by 0.78, the median ratio of the liquids' measured tensions to the calculated surface energies. On 46 pairs, changes were 0.73 J/m² off, against 0.84 for predicting none, but changes of substrate alone were no better than predicting none, and Fe, Co and Ni on silica came out about 1 J/m² too low. So the least change is supported only for a change of metal. A single contact angle, fitted to all pairs, does better, at 0.60. Pairs that reacted in the laboratory were left out, though some are allowed here, such as Ti on MgO. The angle was not scored, and the height and the barrier are unchecked. Three pairs that were found later, on Y₂O₃ and BaTiO₃, were missed by 0.4 to 0.6 J/m², and leave those figures nearly as they are. Only 16 of the listed crystals were compared, so the rest are unchecked, as are films of Sb, Bi and compounds.", "properties": {"work of adhesion": {"bar": "missed, with an error in a change of 0.73 J/m² where at most 0.45 was allowed, and 73% of signs right where 80% were needed", "least_change_taken_as_resolved": "0.8 J/m²"}}, "failed": {"a work of adhesion's change between two substrates": "an error in a change of 0.68 J/m², against a bar of 0.45 and 0.60 for predicting no change"}}, "warnings": ["The film is perfectly ordered, and none of its elements is let gather at a face. Its contact angle is only formal."], "work_of_adhesion_J_per_m2": 0.91, "work_to_part_J_per_m2": 0.91, "work_to_part_before_sides_relax_J_per_m2": 1.4, "work_to_part_by_PET_MAD_J_per_m2": 0.55, "given_back_as_sides_relax_J_per_m2": {"film": 0.23, "ceramic": 0.26}, "contact_angle_degrees": 123, "metal_surface_energy_J_per_m2": 2.0, "ceramic_surface_energy_mean_of_both_faces_J_per_m2": 1.17, "first_layer_above_highest_ceramic_atom_angstrom": 2.12, "first_layer_to_nearest_ceramic_atom": {"Al–O": {"least_angstrom": 1.89, "mean_angstrom": 2.6, "film_atoms": 8, "film_atoms_near_the_least": 4, "near_means_within_angstrom": 0.35}, "Al–Th": {"least_angstrom": 3.26, "mean_angstrom": 3.39, "film_atoms": 8, "film_atoms_near_the_least": 7, "near_means_within_angstrom": 0.35}, "Ni–O": {"least_angstrom": 2.44, "mean_angstrom": 2.92, "film_atoms": 8, "film_atoms_near_the_least": 2, "near_means_within_angstrom": 0.35}, "Ni–Th": {"least_angstrom": 3.26, "mean_angstrom": 3.44, "film_atoms": 8, "film_atoms_near_the_least": 7, "near_means_within_angstrom": 0.35}}, "in_the_top_angstrom_of_a_cell_of_the_bare_face": "1 O and 1 Th", "area_angstrom2": 94.6, "film_principal_strains": [0.0692, -0.042], "angle_as_laid_between_film_shortest_in_plane_bond_and_face_shortest_repeat_degrees": 4.7, "k_mesh": [4, 2, 1], "electron_barrier_with_HSE06_edges_eV": 2.33, "ceramic_HSE06_gap_on_its_mesh_eV": 6.26, "barrier_range_over_the_middle_atoms_eV": 0.47, "barrier_definition": "The bulk's HSE06 conduction edge, lined up on the electrostatic potential at the slab's middle atoms, less the slab's r²SCAN+rVV10 Fermi level. The range is the span of those atoms' line-ups. That span is between single sites of a thin, relaxed slab, and isn't the mean's error. In 173 test designs the innermost atoms alone moved the mean by at most about 0.25 eV.", "bulk_HSE06_and_r2SCAN_edges_seconds_on_16_CPUs": 8, "crystals": ["NiAl is indexed in Pm-3m, with a = 2.857 Å, as DFT relaxed it. It started from the Crystallography Open Database's entry 9008802, which PET-MAD relaxed first."], "structure_relaxed_by_PET_MAD": {"cell_angstrom": [[5.926, 3.421, 0.0], [-3.951, 13.685, 0.0], [0.0, 0.0, 27.342]], "elements": ["O", "O", "O", "O", "O", "O", "O", "Th", "Th", "Th", "Th", "Th", "Th", "Th", "O", "O", "O", "O", "O", "O", "O", "O", "O", "O", "O", "O", "O", "O", "Th", "Th", "Th", "Th", "Th", "Th", "Th", "O", "O", "O", "O", "O", "O", "O", "O", "O", "O", "O", "O", "O", "O", "Th", "Th", "Th", "Th", "Th", "Th", "Th", "O", "O", "O", "O", "O", "O", "O", "Al", "Al", "Al", "Al", "Al", "Al", "Al", "Al", "Ni", "Ni", "Ni", "Ni", "Ni", "Ni", "Ni", "Ni", "Al", "Al", "Al", "Al", "Al", "Al", "Al", "Al", "Ni", "Ni", "Ni", "Ni", "Ni", "Ni", "Ni", "Ni", "Al", "Al", "Al", "Al", "Al", "Al", "Al", "Al", "Ni", "Ni", "Ni", "Ni", "Ni", "Ni", "Ni", "Ni", "Al", "Al", "Al", "Al", "Al", "Al", "Al", "Al", "Ni", "Ni", "Ni", "Ni", "Ni", "Ni", "Ni", "Ni"], "positions_angstrom": [[1.974, 12.545, 5.5], [-1.977, 12.545, 5.5], [3.949, 9.124, 5.5], [-0.001, 9.124, 5.5], [3.949, 2.282, 5.5], [-0.001, 2.282, 5.5], [1.974, 5.703, 5.5], [-0.002, 11.405, 6.263], [1.973, 14.827, 6.263], [1.973, 7.984, 6.263], [-1.977, 7.984, 6.263], [1.973, 1.142, 6.263], [3.948, 4.563, 6.263], [-0.002, 4.563, 6.263], [-1.977, 10.264, 7.082], [-0.001, 13.685, 7.082], [-0.001, 6.842, 7.082], [1.974, 10.264, 7.082], [5.924, 3.421, 7.082], [1.974, 3.421, 7.082], [3.949, 6.842, 7.082], [-0.0, 11.404, 8.637], [1.975, 14.825, 8.637], [1.975, 7.982, 8.637], [-1.975, 7.982, 8.637], [-1.975, 14.825, 8.637], [3.95, 4.561, 8.637], [-0.0, 4.561, 8.637], [-1.975, 10.264, 9.46], [0.0, 13.685, 9.46], [0.0, 6.842, 9.46], [1.975, 10.264, 9.46], [0.0, 0.0, 9.46], [1.975, 3.421, 9.46], [3.95, 6.842, 9.46], [1.933, 12.535, 10.279], [-1.985, 12.525, 10.268], [4.002, 9.117, 10.28], [-0.011, 9.111, 10.292], [-0.034, 15.996, 10.297], [0.014, 2.335, 10.344], [1.99, 5.679, 10.319], [-2.049, 10.192, 11.818], [-0.057, 13.754, 11.854], [0.149, 6.867, 11.901], [2.008, 10.236, 11.796], [-0.03, 0.015, 11.833], [1.986, 3.472, 12.048], [3.903, 6.804, 11.948], [1.933, 12.517, 12.673], [-2.011, 12.457, 12.652], [3.964, 9.225, 12.641], [-0.019, 9.158, 12.686], [3.994, 2.241, 12.744], [0.025, 2.312, 12.791], [2.005, 5.759, 12.778], [-0.017, 11.376, 13.05], [1.94, 14.832, 13.371], [2.048, 8.189, 13.626], [-1.955, 7.961, 13.369], [1.817, 0.926, 13.633], [4.16, 4.476, 13.614], [-0.124, 4.669, 13.546], [3.505, 17.535, 15.457], [2.973, 13.125, 15.843], [1.346, 21.949, 15.413], [0.656, 17.897, 15.466], [6.19, 16.96, 15.81], [1.699, 26.396, 15.906], [-1.559, 22.399, 15.437], [3.95, 21.62, 15.901], [5.141, 19.345, 15.885], [4.549, 15.065, 15.783], [2.794, 23.939, 15.865], [2.323, 19.701, 15.923], [1.891, 15.482, 15.625], [1.358, 11.198, 15.745], [0.088, 24.423, 15.534], [-0.377, 20.172, 15.886], [3.725, 19.53, 17.827], [3.204, 15.275, 17.74], [1.432, 24.239, 17.747], [0.974, 19.959, 17.83], [0.551, 15.664, 17.772], [5.934, 14.834, 17.776], [-1.221, 24.642, 17.703], [4.179, 23.794, 17.807], [4.788, 17.208, 17.766], [4.312, 12.917, 17.874], [2.531, 21.874, 17.803], [2.111, 17.603, 17.694], [1.61, 13.322, 17.851], [3.135, 26.124, 17.778], [-0.132, 22.311, 17.678], [-0.558, 18.018, 17.808], [3.46, 17.396, 19.822], [2.966, 13.119, 19.822], [1.238, 22.1, 19.822], [0.744, 17.824, 19.822], [6.176, 16.968, 19.822], [1.732, 26.377, 19.822], [-1.478, 22.528, 19.822], [3.954, 21.673, 19.822], [5.065, 19.32, 19.822], [4.571, 15.044, 19.822], [2.843, 24.025, 19.822], [2.349, 19.748, 19.822], [1.855, 15.472, 19.822], [1.362, 11.195, 19.822], [0.127, 24.452, 19.822], [-0.367, 20.176, 19.822], [3.707, 19.534, 21.842], [3.213, 15.258, 21.842], [1.485, 24.238, 21.842], [0.991, 19.962, 21.842], [0.497, 15.685, 21.842], [5.929, 14.83, 21.842], [-1.231, 24.666, 21.842], [4.201, 23.811, 21.842], [4.818, 17.182, 21.842], [4.324, 12.906, 21.842], [2.596, 21.886, 21.842], [2.102, 17.61, 21.842], [1.608, 13.333, 21.842], [3.09, 26.163, 21.842], [-0.12, 22.314, 21.842], [-0.614, 18.038, 21.842]]}, "structure_relaxed_by_DFT": {"cell_angstrom": [[5.926, 3.421, 0.0], [-3.951, 13.685, 0.0], [0.0, 0.0, 27.342]], "elements": ["O", "O", "O", "O", "O", "O", "O", "Th", "Th", "Th", "Th", "Th", "Th", "Th", "O", "O", "O", "O", "O", "O", "O", "O", "O", "O", "O", "O", "O", "O", "Th", "Th", "Th", "Th", "Th", "Th", "Th", "O", "O", "O", "O", "O", "O", "O", "O", "O", "O", "O", "O", "O", "O", "Th", "Th", "Th", "Th", "Th", "Th", "Th", "O", "O", "O", "O", "O", "O", "O", "Al", "Al", "Al", "Al", "Al", "Al", "Al", "Al", "Ni", "Ni", "Ni", "Ni", "Ni", "Ni", "Ni", "Ni", "Al", "Al", "Al", "Al", "Al", "Al", "Al", "Al", "Ni", "Ni", "Ni", "Ni", "Ni", "Ni", "Ni", "Ni", "Al", "Al", "Al", "Al", "Al", "Al", "Al", "Al", "Ni", "Ni", "Ni", "Ni", "Ni", "Ni", "Ni", "Ni", "Al", "Al", "Al", "Al", "Al", "Al", "Al", "Al", "Ni", "Ni", "Ni", "Ni", "Ni", "Ni", "Ni", "Ni"], "positions_angstrom": [[1.974, 12.545, 5.5], [-1.977, 12.545, 5.5], [3.949, 9.124, 5.5], [-0.001, 9.124, 5.5], [3.949, 2.282, 5.5], [-0.001, 2.282, 5.5], [1.974, 5.703, 5.5], [-0.002, 11.405, 6.263], [1.973, 14.827, 6.263], [1.973, 7.984, 6.263], [-1.977, 7.984, 6.263], [1.973, 1.142, 6.263], [3.948, 4.563, 6.263], [-0.002, 4.563, 6.263], [-1.977, 10.264, 7.082], [-0.001, 13.685, 7.082], [-0.001, 6.842, 7.082], [1.974, 10.264, 7.082], [5.924, 3.421, 7.082], [1.974, 3.421, 7.082], [3.949, 6.842, 7.082], [-0.0, 11.404, 8.637], [1.975, 14.825, 8.637], [1.975, 7.982, 8.637], [-1.975, 7.982, 8.637], [-1.975, 14.825, 8.637], [3.95, 4.561, 8.637], [-0.0, 4.561, 8.637], [-1.975, 10.264, 9.46], [0.0, 13.685, 9.46], [0.0, 6.842, 9.46], [1.975, 10.264, 9.46], [0.0, 0.0, 9.46], [1.975, 3.421, 9.46], [3.95, 6.842, 9.46], [1.94, 12.536, 10.267], [-1.994, 12.527, 10.252], [3.996, 9.115, 10.261], [-0.006, 9.104, 10.268], [-0.024, 15.991, 10.286], [0.018, 2.331, 10.311], [1.997, 5.681, 10.31], [-2.012, 10.205, 11.804], [-0.098, 13.75, 11.839], [0.139, 6.848, 11.889], [2.004, 10.206, 11.788], [-0.027, 0.052, 11.831], [1.98, 3.462, 12.018], [3.921, 6.805, 11.925], [1.945, 12.515, 12.637], [-2.001, 12.456, 12.633], [3.964, 9.214, 12.608], [-0.025, 9.16, 12.654], [3.992, 2.236, 12.704], [0.022, 2.296, 12.732], [2.005, 5.751, 12.747], [-0.001, 11.388, 13.076], [1.936, 14.808, 13.228], [2.08, 8.151, 13.628], [-1.963, 7.964, 13.287], [1.836, 0.942, 13.638], [4.136, 4.498, 13.619], [-0.121, 4.666, 13.577], [3.527, 17.583, 15.453], [2.981, 13.14, 15.86], [1.356, 21.959, 15.43], [0.663, 17.926, 15.457], [6.214, 16.973, 15.84], [1.697, 26.395, 15.926], [-1.58, 22.379, 15.438], [3.959, 21.626, 15.933], [5.167, 19.372, 15.937], [4.541, 15.099, 15.825], [2.808, 23.939, 15.928], [2.329, 19.725, 15.955], [1.885, 15.556, 15.728], [1.364, 11.201, 15.806], [0.098, 24.356, 15.622], [-0.385, 20.173, 15.938], [3.73, 19.534, 17.846], [3.214, 15.286, 17.772], [1.434, 24.242, 17.778], [0.979, 19.959, 17.848], [0.554, 15.676, 17.812], [5.937, 14.841, 17.796], [-1.218, 24.65, 17.731], [4.182, 23.795, 17.848], [4.787, 17.225, 17.777], [4.312, 12.924, 17.896], [2.526, 21.872, 17.826], [2.121, 17.619, 17.707], [1.616, 13.347, 17.879], [3.144, 26.123, 17.8], [-0.134, 22.305, 17.671], [-0.544, 18.019, 17.835], [3.462, 17.393, 19.833], [2.968, 13.117, 19.833], [1.24, 22.098, 19.833], [0.746, 17.821, 19.833], [6.178, 16.966, 19.833], [1.734, 26.374, 19.833], [-1.476, 22.525, 19.833], [3.956, 21.67, 19.833], [5.067, 19.318, 19.833], [4.573, 15.041, 19.833], [2.845, 24.022, 19.833], [2.351, 19.746, 19.833], [1.857, 15.469, 19.833], [1.364, 11.192, 19.833], [0.129, 24.45, 19.833], [-0.365, 20.173, 19.833], [3.709, 19.532, 21.854], [3.215, 15.255, 21.854], [1.487, 24.236, 21.854], [0.993, 19.959, 21.854], [0.499, 15.683, 21.854], [5.931, 14.828, 21.854], [-1.229, 24.664, 21.854], [4.203, 23.808, 21.854], [4.82, 17.18, 21.854], [4.326, 12.903, 21.854], [2.598, 21.884, 21.854], [2.104, 17.607, 21.854], [1.61, 13.331, 21.854], [3.092, 26.16, 21.854], [-0.118, 22.311, 21.854], [-0.612, 18.035, 21.854]]}, "notes_on_the_results": {"warnings": ["The ceramic's top, from which the height is taken, is at its highest O, and 0.22 Å above the bare face's. Of the atoms in its outer 1 Å, 4 of 7 O have risen by 0.16 to 0.22 Å and 3 of 7 O have sunk by 0.13 to 0.34 Å. The rest have kept their heights within 0.1 Å."]}, "run_times": ["search of a film's placings with PET-MAD (127 atoms): 122 s on 16 vCPUs (AMD EPYC).", "r²SCAN+rVV10 relaxation of a slab, 5 runs (63 to 127 atoms): 28 to 284 s each on 16 vCPUs (AMD EPYC, Intel Xeon).", "r²SCAN+rVV10 levels of a slab (127 atoms): 103 s on 16 vCPUs (AMD EPYC)."]}